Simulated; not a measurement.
{"formula": "C14H11NO2", "space_group": "P-1", "property": "orbital make-up of the electronic states", "method": {"name": "r²SCAN+rVV10, with Löwdin's projections of the states", "program": "our DFT code", "known_error": "In our tests on 61 crystals, our DFT code and VASP agreed within 0.05 eV on a centre and 1 point on a share nine times in ten, but another choice of orbitals often changes a share by 10 to 60% of itself, and typically moves a centre by 0.1 eV, or by 0.3 for an early metal's d and 0.7 for a metal's p."}, "notes": ["Our DFT code projects the states on free atoms' orbitals, made orthogonal by Löwdin's method, and our own script averages over energy, so counts and shares are approximate.", "A shell's centre is the mean energy of the middle 80% of its filled states, over all its element's atoms, and its marks are the means around their 10% and 90% points. Its count includes its share of the bonds, so a formally empty shell has one too.", "What a shell has below the lowest energy that is counted, as in the 2s bands of N, O and F, is left out, so its count can be short.", "Energies are from the valence-band top, and states are counted down to −12 eV. A shell may have gaps between its marks, so its centre is a mean and needn't be a level. Weight in a distant band can pull a mark far out, and the centre too.", "The shares of the highest filled and the lowest empty state are means over any states that are degenerate with them. Those within 0.3 eV can differ, since a flatter band nearby can outweigh that state.", "The rest of the states lies in shells that aren't named, such as most elements' outer s, or in no orbital, as between the atoms.", "The remaining notes are on the crystal's structure and ground state.", "In a crystal of molecules, the gap in r²SCAN+rVV10 was typically 35 to 45% narrower than by G₀W₀ in our tests."], "structure": {"cell": {"a": 7.689, "b": 7.686, "c": 9.017, "alpha": 90.54, "beta": 101.63, "gamma": 96.14}, "sites": [["C", "2i", 0.0311, 0.3896, 0.3229], ["C", "2i", 0.022, 0.2047, 0.5375], ["C", "2i", 0.0661, 0.7224, 0.5945], ["C", "2i", 0.1446, 0.2399, 0.97], ["C", "2i", 0.215, 0.4246, 0.3696], ["C", "2i", 0.2056, 0.2384, 0.5831], ["C", "2i", 0.2189, 0.071, 0.0122], ["C", "2i", 0.259, 0.7698, 0.6476], ["C", "2i", 0.268, 0.027, 0.1643], ["C", "2i", 0.302, 0.3473, 0.4984], ["C", "2i", 0.3196, 0.8205, 0.9369], ["C", "2i", 0.3448, 0.7142, 0.8067], ["C", "2i", 0.3465, 0.8748, 0.201], ["C", "2i", 0.375, 0.7684, 0.0848], ["H", "2i", 0.0372, 0.55, 0.7774], ["H", "2i", 0.0556, 0.8814, 0.3996], ["H", "2i", 0.0663, 0.2306, 0.8548], ["H", "2i", 0.0619, 0.2757, 0.048], ["H", "2i", 0.2546, 0.3448, 0.9763], ["H", "2i", 0.2909, 0.5086, 0.3039], ["H", "2i", 0.2466, 0.1136, 0.2529], ["H", "2i", 0.2733, 0.1772, 0.6829], ["H", "2i", 0.3854, 0.8433, 0.3192], ["H", "2i", 0.446, 0.3698, 0.5319], ["H", "2i", 0.4386, 0.6492, 0.1053], ["O", "2i", 0.357, 0.8471, 0.5732], ["O", "2i", 0.4325, 0.5903, 0.8187], ["N", "2i", 0.2418, 0.9667, 0.9]], "relaxed_in": "r²SCAN+rVV10", "starting_structure": "a measured one from the Crystallography Open Database"}, "values": {"filled_shells": {"C 2p": {"electrons_per_atom": 2.7, "centre_eV": -4.85, "lower_mark_eV": -9.3, "upper_mark_eV": -1.2}, "H 1s": {"electrons_per_atom": 0.7, "centre_eV": -5.5, "lower_mark_eV": -9.5, "upper_mark_eV": -3.1}, "O 2p": {"electrons_per_atom": 4.5, "centre_eV": -3.79, "lower_mark_eV": -6.9, "upper_mark_eV": -0.3}, "N 2p": {"electrons_per_atom": 3.5, "centre_eV": -3.55, "lower_mark_eV": -9.0, "upper_mark_eV": -1.0}}, "shares_within_0.3_eV_of_the_valence_band_top_percent": {"O 2p": 63, "C 2p": 26, "N 2p": 4, "H 1s": 1, "the rest": 6}, "shares_within_0.3_eV_of_the_conduction_band_bottom_percent": {"C 2p": 62, "O 2p": 24, "N 2p": 9, "the rest": 4}, "shares_of_the_highest_filled_state_percent": {"O 2p": 62, "C 2p": 26, "N 2p": 5, "H 1s": 1, "the rest": 6}, "shares_of_the_lowest_empty_state_percent": {"C 2p": 61, "O 2p": 24, "N 2p": 11, "the rest": 4}}, "ground_state": {"method": "r²SCAN+rVV10", "program": "our DFT code", "energy_above_hull_meV_per_atom": 227, "magnetic_order": "none"}, "notes_on_the_results": {"notes": ["The remaining notes are on the crystal's structure and ground state.", "Its volume ends 9% smaller than in the measured structure from which it began. The calculation leaves out thermal and zero-point expansion."]}, "run_times": {"this_property": ["Our DFT code, r²SCAN+rVV10 single point with density of states (56 atoms, 48 k-points, 448-point k-mesh for the density of states): 3.5 min on 16 vCPUs (Intel Xeon)."]}}